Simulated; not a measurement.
{"formula": "CoRhSb2", "space_group": "Pmma", "property": "orbital make-up of the electronic states", "method": {"name": "r²SCAN, with Löwdin's projections of the states", "program": "our DFT code", "known_error": "In our tests on 61 crystals, our DFT code and VASP agreed within 0.05 eV on a centre and 1 point on a share nine times in ten, but another choice of orbitals often changes a share by 10 to 60% of itself, and typically moves a centre by 0.1 eV, or by 0.3 for an early metal's d and 0.7 for a metal's p."}, "notes": ["Our DFT code projects the states on free atoms' orbitals, made orthogonal by Löwdin's method, and our own script averages over energy, so counts and shares are approximate.", "A shell's centre is the mean energy of the middle 80% of its filled states, over all its element's atoms, and its marks are the means around their 10% and 90% points. Its count includes its share of the bonds, so a formally empty shell has one too.", "Energies are from the Fermi level, and states are counted down to −12 eV, or −17 for Sb 5s and Sb 5p. A shell may have gaps between its marks, so its centre is a mean and needn't be a level. Weight in a distant band can pull a mark far out, and the centre too.", "Densities of states are of both spins, and are converged to about 5%, except beside narrow peaks and in dips. Those at the Fermi level are averaged over about 0.1 eV, so beside a steep edge they take in its tail.", "The rest of the states lies in shells that aren't named, such as most elements' outer s, or in no orbital, as between the atoms. Most metals' empty p shells aren't projected on, so their neighbours' counts and shares take in part of that weight.", "These states are calculated without spin–orbit coupling, which would split Sb 5p.", "The remaining notes are on the crystal's structure and ground state.", "r²SCAN puts the magnetic metals Cr, Fe and Co too low in energy beside many of their compounds, so one that has been made can seem unstable, most of all where that element is among its competing phases.", "r²SCAN can give a metal moments that are too large, or that the real one lacks, and can choose the wrong order."], "values": {"filled_shells": {"Co 3d": {"electrons_per_atom": 8.0, "centre_eV": -1.83, "lower_mark_eV": -3.7, "upper_mark_eV": -0.7}, "Rh 4d": {"electrons_per_atom": 8.5, "centre_eV": -2.8, "lower_mark_eV": -5.1, "upper_mark_eV": -1.0}, "Sb 5s": {"electrons_per_atom": 1.6, "centre_eV": -9.99, "lower_mark_eV": -11.6, "upper_mark_eV": -5.6}, "Sb 5p": {"electrons_per_atom": 3.3, "centre_eV": -3.93, "lower_mark_eV": -6.6, "upper_mark_eV": -1.3}}, "states_at_the_fermi_level_per_eV_per_atom": 0.46, "mean_states_per_eV_per_atom_in_ranges_from_the_fermi_level": {"−1.5 to 0 eV": 1.05, "−0.3 to 0 eV": 0.49, "0 to 0.3 eV": 0.4, "0 to 1.5 eV": 0.49}, "shares_at_the_fermi_level_percent": {"Co 3d": 39, "Sb 5p": 30, "Rh 4d": 23, "Sb 5s": 4, "the rest": 4}, "states_at_the_fermi_level_per_eV_per_atom_of_its_element": {"Co 3d": 0.72, "Rh 4d": 0.42, "Sb 5s": 0.035, "Sb 5p": 0.28}}, "structure": {"cell": {"a": 5.419, "b": 3.924, "c": 6.809}, "sites": [["Co", "2a", 0, 0, 0], ["Rh", "2d", 0, 0.5, 0.5], ["Sb", "2e", 0.25, 0, 0.3227], ["Sb", "2f", 0.25, 0.5, 0.8426]], "relaxed_in": "r²SCAN", "starting_structure": "a calculated one from the Open Quantum Materials Database"}, "ground_state": {"method": "r²SCAN", "program": "our DFT code", "energy_above_hull_meV_per_atom": 126, "magnetic_order": "antiferromagnetic"}, "notes_on_the_results": {"notes": ["Within 1.5 eV of the Fermi level the density of states, per eV and atom and averaged over about 0.1 eV, is highest (1.96) at −1.00 eV. It stays above half of that from −2.53 to −0.73 eV, which reaches beyond those 1.5 eV. Within 1.5 eV of the Fermi level it is lowest (0.39) at +0.15 eV.", "The remaining notes are on the crystal's structure and ground state.", "The crystal's relaxation began in space group Pmc2_1 with 8 atoms in the primitive cell, and ended within 0.03 Å of the higher symmetry of space group Pmma."]}, "run_times": {"this_property": ["Our DFT code, r²SCAN single point with density of states (16 atoms, 252 k-points, 1,200-point k-mesh for the density of states, spin-polarised): 1.7 min on 16 vCPUs (AMD EPYC)."]}}